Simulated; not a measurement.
{"formula": "Sr2Mn(PO4)(P2O7)", "space_group": "P2_1/c", "property": "Bader charges", "method": {"name": "r²SCAN+U (U = 1.7 eV on Mn), with Bader's analysis of the density", "program": "our DFT code", "known_error": "In our tests on over 100 crystals, our DFT code's and VASP's mean charges of an element differed by 0.01 e in the median, and by about 0.3 e at most, in perchlorates, where our DFT code's match a calculation with all the electrons."}, "notes": ["Sites are numbered by element in the order of the structure's list, and are given only where an element's atoms differ by 0.05 e or more.", "A Bader charge is not an oxidation state: in a salt it's usually smaller, and in an alloy it also counts how the atoms share the space.", "Our own script averages the atoms' charges, and gives any maximum of the density on a bond between two like atoms of a non-metal or metalloid to those atoms.", "The remaining notes are on the crystal's structure and ground state.", "In our tests on oxides, the gap in r²SCAN with a U missed measured ones by 0.5 eV on average, and was about as often too wide as too narrow.", "r²SCAN+U can choose the wrong magnetic order, or give one to a crystal that really has none."], "caution": "The crystal's structure or ground state is in some doubt; see the notes after the results.", "structure": {"cell": {"a": 6.668, "b": 6.849, "c": 19.124, "beta": 99.29}, "sites": [["Sr", "4e", 0.1615, 0.0402, 0.2685], ["Sr", "4e", 0.185, 0.1423, 0.5724], ["Mn", "4e", 0.4592, 0.6315, 0.6235], ["P", "4e", 0.0569, 0.1374, 0.908], ["P", "4e", 0.3212, 0.6898, 0.4566], ["P", "4e", 0.3236, 0.5406, 0.2288], ["O", "4e", 0.0056, 0.1867, 0.449], ["O", "4e", 0.1297, 0.5209, 0.6246], ["O", "4e", 0.1876, 0.5012, 0.4687], ["O", "4e", 0.191, 0.6928, 0.255], ["O", "4e", 0.191, 0.6616, 0.9142], ["O", "4e", 0.1942, 0.1366, 0.7025], ["O", "4e", 0.2033, 0.1799, 0.8566], ["O", "4e", 0.4113, 0.7401, 0.0317], ["O", "4e", 0.4233, 0.6119, 0.1638], ["O", "4e", 0.4896, 0.5158, 0.7156], ["O", "4e", 0.4982, 0.6198, 0.4194]], "relaxed_in": "r²SCAN+U (U = 1.7 eV on Mn)", "starting_structure": "a measured one from the Crystallography Open Database"}, "values": {"mean_charges_e": {"Sr": 1.71, "Mn": 1.94, "P": 3.87, "O": -1.54}, "charges_of_unlike_sites_e": {"O1": -1.58, "O2": -1.56, "O3": -1.62, "O4": -1.58, "O5": -1.55, "O6": -1.58, "O7": -1.57, "O8": -1.48, "O9": -1.48, "O10": -1.48, "O11": -1.49}, "mean_basin_volumes_Å3": {"Sr": 17.1, "Mn": 8.1, "P": 2.8, "O": 15.0}}, "ground_state": {"method": "r²SCAN+U", "program": "our DFT code", "energy_above_hull_meV_per_atom": 0, "magnetic_order": "ferromagnetic", "kind_of_order_is_decided_in_this_method": false}, "notes_on_the_results": {"notes": ["The remaining notes are on the crystal's structure and ground state.", "The magnetic order is undecided, since the lowest states are too close to rank with confidence.", "The gap depends on the order: in r²SCAN+U and on the same k-points, another state, with opposed spins and no net moment, has a gap that is 0.26 eV wider."]}, "run_times": {"this_property": ["Our DFT code, r²SCAN+U single point with Bader charges (68 atoms, 48 k-points, spin-polarised): 3.4 min on 16 vCPUs (AMD EPYC)."]}}